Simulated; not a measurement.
{"formula": "La6PdSe5", "space_group": "C2/m", "property": "relaxed structure and formation energy", "method": {"name": "r²SCAN+rVV10", "program": "dft"}, "notes": ["A learned potential took the relaxation's first steps, and DFT finished it. No distortion of lower symmetry was looked for, except any that an order of spins or orbitals brings, so the crystal may be unstable against one.", "The hull is built from a list of measured and predicted phases of these elements, in the same method. Most of those were relaxed by a learned potential and then loosely by DFT, which in a few left the potential's cell as it was.", "In our tests the cohesive energies of 22 transition metals missed by 0.4 eV per atom on average, and a compound carries its elements' errors in proportion.", "The states at the Fermi level are averaged over about 0.1 eV.", "A label such as La1 counts that element's sites, in the structure's order.", "Our list of phases has no other structure of this formula, so none was compared."], "structure": {"cell": {"a": 7.467, "b": 12.89, "c": 7.452, "beta": 109.54}, "sites": [["La", "4i", 0.2473, 0, 0.7499], ["La", "8j", 0.2464, 0.1651, 0.2464], ["Pd", "2a", 0, 0, 0], ["Se", "2d", 0, 0.5, 0.5], ["Se", "4g", 0, 0.3341, 0], ["Se", "4h", 0, 0.1703, 0.5]], "relaxed_in": "r²SCAN+rVV10", "before_relaxation": {"source": "a calculated one from the Alexandria database", "space_group": "C2/m", "cell": {"a": 7.489, "b": 12.938, "c": 7.479, "beta": 109.53}, "sites": [["La", "4i", 0.2488, 0, 0.7491], ["La", "8j", 0.248, 0.1662, 0.248], ["Pd", "2a", 0, 0, 0], ["Se", "2d", 0, 0.5, 0.5], ["Se", "4g", 0, 0.3342, 0], ["Se", "4h", 0, 0.1693, 0.5]]}}, "values": {"formation_energy_eV_per_atom": -2.012, "energy_above_hull_meV_per_atom": 20, "cohesive_energy_eV_per_atom": 5.62, "band_gap_eV": 0.0, "states_at_fermi_level_per_eV_per_atom": 0.46, "unenhanced_sommerfeld_coefficient_mJ_per_K2_per_mol_of_atoms": 1.09, "density_g_per_cm3": 6.56, "volume_Å3_per_atom": 28.16, "magnetic_order": "none", "dimensions_of_bonding": 3, "is_polar": false, "nearest_neighbours_Å": {"La–Pd": 3.0, "La–Se": 3.04}, "neighbours": {"La1": "1 Pd at 3.03 Å and 5 Se (2 at 3.04, 1 at 3.06 and 2 at 3.07 Å)", "La2": "1 Pd at 3.00 Å and 5 Se (2 at 3.04 and 3 at 3.05 Å)", "Pd": "6 La (4 at 3.00 and 2 at 3.03 Å) [octahedron]", "Se1": "6 La (4 at 3.05 and 2 at 3.06 Å)", "Se2": "6 La (4 at 3.04 and 2 at 3.05 Å)", "Se3": "6 La (2 at 3.04, 2 at 3.05 and 2 at 3.07 Å)"}, "lowest_mixture_of_other_formulas": [{"formula": "LaSe", "space_group": "Fm-3m", "share_of_atoms": 0.833, "formation_energy_eV_per_atom": -2.274, "structure_is_from": "the Materials Project"}, {"formula": "LaPd", "space_group": "Cmcm", "share_of_atoms": 0.167, "formation_energy_eV_per_atom": -0.822, "structure_is_from": "the Materials Project"}], "energy_above_that_mixture_meV_per_atom": 20}, "notes_on_the_results": {"notes": ["Through its 5 Se, each La shares edges with 8 La, and corners with 9 La (La–Se–La 88 to 180°). That count leaves out Pd.", "The formation energy is relative to double hcp La, fcc Pd (ferromagnetic in r²SCAN+rVV10, unlike the real metal; the moments lower that metal by about 10 meV per Pd atom) and trigonal Se.", "The relaxed crystal is itself among the listed phases, one from Alexandria.", "No lower state came from starting with parallel or opposed spins."], "on_the_method": {"known_error": "On compounds with a large volume per atom in our tests, it missed measured formation enthalpies by 0.06 eV per atom and volumes by 1.7% on average. Its competing phases and elements may have used any of our builds. Put on one zero, their energies agreed within 0.13 meV per atom in nine of ten, but about one magnetic run in fifty ended in another state."}}, "run_times": {"relaxation_and_ground_state": ["The learned potential PET-MAD, first guess at the structure, which DFT may not use (12 atoms): 12 s on 4 vCPUs (AMD EPYC).", "r²SCAN+rVV10 single point (12 atoms, 3×3×3 k-mesh, spin-polarised): 51 s on 4 vCPUs (AMD EPYC).", "r²SCAN+rVV10 single point, 11 runs: from 9 s (12 atoms, 96 k-points, light settings) to 98 s (24 atoms, 48 k-points, spin-polarised, light settings) on 16 vCPUs (AMD EPYC), summing to 4.6 min.", "r²SCAN+rVV10 relaxation (12 atoms, 5×5×5 k-mesh, 4 steps): 16 s on 16 vCPUs (AMD EPYC).", "r²SCAN+rVV10 single point with band energies (12 atoms, 135 k-points, bands at 211 k-points): 32 s on 16 vCPUs (AMD EPYC).", "Together these used 90 vCPU-minutes."]}}